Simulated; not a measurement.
{"formula": "BiMg2VO6", "space_group": "Cmcm", "property": "infrared spectrum", "method": {"name": "r²SCAN, from the harmonic vibrations at Γ and the Born charges", "program": "dft", "known_error": "In our tests of r²SCAN on 200 measured infrared and Raman lines of 41 crystals, half of the frequencies were within 1.6% and nine in ten within 7%, soft ones worst, but no intensity was compared with a measurement."}, "notes": ["By symmetry, the optical modes are 9Ag + 9B1g + 5B2g + 7B3g, seen in Raman spectra alone; 7B1u + 9B2u + 7B3u, seen in infrared spectra alone; and 4Au, seen in neither.", "The lines are at their harmonic, transverse frequencies, and a negative one is imaginary. Stability away from Γ wasn't calculated. Intensities are areas, averaged over directions and for a mole of the formula as it's written. A relative one has the largest as 100, and is null where symmetry forbids the line. Brackets give the direction of the field that is absorbed. Only the main shares of the kinetic energy are given. A line with no motion named may still stretch bonds.", "The values leave out spin–orbit coupling.", "The remaining notes are on the crystal's structure and ground state.", "With spin–orbit coupling a gap in r²SCAN is usually too narrow, so it needn't be nearer the real one than the gap without."], "caution": "Some of these results are doubtful; see the notes after them.", "structure": {"cell": {"a": 7.909, "b": 12.312, "c": 5.448}, "sites": [["Bi", "4c", 0, 0.0921, 0.25], ["Mg", "8g", 0.1918, 0.4114, 0.25], ["V", "4c", 0, 0.6981, 0.25], ["O", "8e", 0.1693, 0, 0], ["O", "8f", 0, 0.3838, 0.0084], ["O", "8g", 0.1744, 0.7761, 0.25]], "relaxed_in": "r²SCAN", "starting_structure": "a calculated one from the Materials Project"}, "values": {"infrared_active_lines": 23, "strongest_line_cm-1": 755, "its_intensity_km_per_mol": 1272, "total_intensity_km_per_mol": 7186, "highest_polar_longitudinal_frequency_cm-1": 983, "lines": [{"frequency_cm-1": -26, "symmetry": "B1g", "relative_intensity": null, "raman_active": true, "kinetic_energy": "O 72%"}, {"frequency_cm-1": 54, "symmetry": "B3u (∥ a)", "relative_intensity": 5, "raman_active": false, "kinetic_energy": "O 65%, Bi 18%, V 17%"}, {"frequency_cm-1": 64, "symmetry": "B1u (∥ c)", "relative_intensity": 5, "raman_active": false, "kinetic_energy": "O 48%, Bi 32%, V 17%"}, {"frequency_cm-1": 88, "symmetry": "B1g", "relative_intensity": null, "raman_active": true, "kinetic_energy": "Bi 78%, O 17%"}, {"frequency_cm-1": 93, "symmetry": "B1u (∥ c)", "relative_intensity": 0, "raman_active": false, "kinetic_energy": "O 84%", "motion": "turns VO₄ groups"}, {"frequency_cm-1": 101, "symmetry": "B3g", "relative_intensity": null, "raman_active": true, "kinetic_energy": "O 47%, V 19%, Bi 19%"}, {"frequency_cm-1": 113, "symmetry": "B2u (∥ b)", "relative_intensity": 2, "raman_active": false, "kinetic_energy": "Bi 42%, O 28%, V 20%"}, {"frequency_cm-1": 134, "symmetry": "B2g", "relative_intensity": null, "raman_active": true, "kinetic_energy": "O 60%, Mg 40%"}, {"frequency_cm-1": 145, "symmetry": "Ag", "relative_intensity": null, "raman_active": true, "kinetic_energy": "Bi 95%"}, {"frequency_cm-1": 147, "symmetry": "B3g", "relative_intensity": null, "raman_active": true, "kinetic_energy": "Bi 68%, O 31%"}, {"frequency_cm-1": 162, "symmetry": "B1g", "relative_intensity": null, "raman_active": true, "kinetic_energy": "V 34%, Mg 30%, O 28%"}, {"frequency_cm-1": 175, "symmetry": "B3u (∥ a)", "relative_intensity": 0, "raman_active": false, "kinetic_energy": "O 42%, Mg 30%, Bi 19%"}, {"frequency_cm-1": 177, "symmetry": "B3g", "relative_intensity": null, "raman_active": true, "kinetic_energy": "O 65%, V 25%"}, {"frequency_cm-1": 181, "symmetry": "Au", "relative_intensity": null, "raman_active": false, "kinetic_energy": "O 99%", "motion": "turns VO₄ groups"}, {"frequency_cm-1": 185, "symmetry": "Ag", "relative_intensity": null, "raman_active": true, "kinetic_energy": "V 41%, O 41%, Mg 17%", "motion": "shifts VO₄ groups"}, {"frequency_cm-1": 250, "symmetry": "B1g", "relative_intensity": null, "raman_active": true, "kinetic_energy": "Mg 70%, O 30%"}, {"frequency_cm-1": 253, "symmetry": "B2g", "relative_intensity": null, "raman_active": true, "kinetic_energy": "O 89%"}, {"frequency_cm-1": 253, "symmetry": "B1u (∥ c)", "relative_intensity": 4, "raman_active": false, "kinetic_energy": "O 61%, Mg 31%"}, {"frequency_cm-1": 285, "symmetry": "B2u (∥ b)", "relative_intensity": 7, "raman_active": false, "kinetic_energy": "O 65%, Mg 28%", "motion": "bends VO₄ groups"}, {"frequency_cm-1": 295, "symmetry": "Ag", "relative_intensity": null, "raman_active": true, "kinetic_energy": "O 49%, Mg 44%"}, {"frequency_cm-1": 299, "symmetry": "Au", "relative_intensity": null, "raman_active": false, "kinetic_energy": "Mg 65%, O 35%"}, {"frequency_cm-1": 302, "symmetry": "B3u (∥ a)", "relative_intensity": 0, "raman_active": false, "kinetic_energy": "Mg 69%, O 21%"}, {"frequency_cm-1": 310, "symmetry": "B1u (∥ c)", "relative_intensity": 79, "raman_active": false, "kinetic_energy": "O 87%"}, {"frequency_cm-1": 321, "symmetry": "B1u (∥ c)", "relative_intensity": 0, "raman_active": false, "kinetic_energy": "O 75%, V 24%", "motion": "bends VO₄ groups"}, {"frequency_cm-1": 343, "symmetry": "B3g", "relative_intensity": null, "raman_active": true, "kinetic_energy": "O 58%, Mg 36%"}, {"frequency_cm-1": 344, "symmetry": "Au", "relative_intensity": null, "raman_active": false, "kinetic_energy": "O 78%, Mg 22%"}, {"frequency_cm-1": 348, "symmetry": "B2g", "relative_intensity": null, "raman_active": true, "kinetic_energy": "O 78%, Mg 22%", "motion": "stretches Mg–O"}, {"frequency_cm-1": 351, "symmetry": "B2u (∥ b)", "relative_intensity": 35, "raman_active": false, "kinetic_energy": "O 63%, Mg 37%"}, {"frequency_cm-1": 354, "symmetry": "Ag", "relative_intensity": null, "raman_active": true, "kinetic_energy": "O 72%, Mg 18%", "motion": "bends VO₄ groups"}, {"frequency_cm-1": 359, "symmetry": "B1g", "relative_intensity": null, "raman_active": true, "kinetic_energy": "O 64%, V 19%, Mg 16%"}, {"frequency_cm-1": 385, "symmetry": "B1g", "relative_intensity": null, "raman_active": true, "kinetic_energy": "O 56%, Mg 43%", "motion": "stretches Mg–O"}, {"frequency_cm-1": 388, "symmetry": "B2u (∥ b)", "relative_intensity": 0, "raman_active": false, "kinetic_energy": "Mg 94%", "motion": "stretches Mg–O"}, {"frequency_cm-1": 388, "symmetry": "B3u (∥ a)", "relative_intensity": 2, "raman_active": false, "kinetic_energy": "Mg 47%, O 30%, V 22%", "motion": "stretches Mg–O"}, {"frequency_cm-1": 389, "symmetry": "B2g", "relative_intensity": null, "raman_active": true, "kinetic_energy": "O 86%"}, {"frequency_cm-1": 390, "symmetry": "B3g", "relative_intensity": null, "raman_active": true, "kinetic_energy": "Mg 47%, O 37%", "motion": "stretches Mg–O"}, {"frequency_cm-1": 399, "symmetry": "Ag", "relative_intensity": null, "raman_active": true, "kinetic_energy": "Mg 69%, O 28%"}, {"frequency_cm-1": 409, "symmetry": "B2u (∥ b)", "relative_intensity": 6, "raman_active": false, "kinetic_energy": "O 61%, V 33%", "motion": "bends VO₄ groups"}, {"frequency_cm-1": 410, "symmetry": "B1u (∥ c)", "relative_intensity": 54, "raman_active": false, "kinetic_energy": "O 57%, Mg 38%", "motion": "stretches Mg–O"}, {"frequency_cm-1": 421, "symmetry": "B3u (∥ a)", "relative_intensity": 79, "raman_active": false, "kinetic_energy": "O 67%, Mg 31%", "motion": "stretches Mg–O"}, {"frequency_cm-1": 442, "symmetry": "Au", "relative_intensity": null, "raman_active": false, "kinetic_energy": "O 88%", "motion": "stretches Mg–O"}, {"frequency_cm-1": 445, "symmetry": "Ag", "relative_intensity": null, "raman_active": true, "kinetic_energy": "O 52%, Mg 35%", "motion": "stretches Mg–O"}, {"frequency_cm-1": 450, "symmetry": "B2g", "relative_intensity": null, "raman_active": true, "kinetic_energy": "O 87%", "motion": "stretches Mg–O"}, {"frequency_cm-1": 479, "symmetry": "B3g", "relative_intensity": null, "raman_active": true, "kinetic_energy": "O 97%"}, {"frequency_cm-1": 483, "symmetry": "B1g", "relative_intensity": null, "raman_active": true, "kinetic_energy": "O 70%, Mg 24%", "motion": "bends VO₄ groups"}, {"frequency_cm-1": 491, "symmetry": "B2u (∥ b)", "relative_intensity": 38, "raman_active": false, "kinetic_energy": "O 86%", "motion": "stretches Mg–O"}, {"frequency_cm-1": 521, "symmetry": "B3u (∥ a)", "relative_intensity": 4, "raman_active": false, "kinetic_energy": "O 81%", "motion": "bends VO₄ groups"}, {"frequency_cm-1": 538, "symmetry": "B1g", "relative_intensity": null, "raman_active": true, "kinetic_energy": "O 93%", "motion": "stretches Mg–O"}, {"frequency_cm-1": 550, "symmetry": "Ag", "relative_intensity": null, "raman_active": true, "kinetic_energy": "O 86%", "motion": "stretches Mg–O"}, {"frequency_cm-1": 586, "symmetry": "B2u (∥ b)", "relative_intensity": 2, "raman_active": false, "kinetic_energy": "O 97%"}, {"frequency_cm-1": 755, "symmetry": "B1u (∥ c)", "relative_intensity": 100, "raman_active": false, "kinetic_energy": "O 64%, V 36%", "motion": "stretches V–O antisymmetrically"}, {"frequency_cm-1": 791, "symmetry": "B3g", "relative_intensity": null, "raman_active": true, "kinetic_energy": "O 66%, V 34%", "motion": "stretches V–O antisymmetrically"}, {"frequency_cm-1": 862, "symmetry": "B2u (∥ b)", "relative_intensity": 35, "raman_active": false, "kinetic_energy": "O 84%, V 16%", "motion": "stretches V–O"}, {"frequency_cm-1": 874, "symmetry": "Ag", "relative_intensity": null, "raman_active": true, "kinetic_energy": "O 80%, V 19%", "motion": "stretches V–O"}, {"frequency_cm-1": 892, "symmetry": "B3u (∥ a)", "relative_intensity": 79, "raman_active": false, "kinetic_energy": "O 71%, V 29%", "motion": "stretches V–O antisymmetrically"}, {"frequency_cm-1": 929, "symmetry": "B1g", "relative_intensity": null, "raman_active": true, "kinetic_energy": "O 71%, V 29%", "motion": "stretches V–O antisymmetrically"}, {"frequency_cm-1": 936, "symmetry": "Ag", "relative_intensity": null, "raman_active": true, "kinetic_energy": "O 90%", "motion": "stretches V–O"}, {"frequency_cm-1": 953, "symmetry": "B2u (∥ b)", "relative_intensity": 27, "raman_active": false, "kinetic_energy": "O 88%", "motion": "stretches V–O"}]}, "ground_state": {"method": "r²SCAN", "program": "dft", "energy_above_hull_meV_per_atom": 6, "magnetic_order": "none"}, "notes_on_the_results": {"notes": ["The Born charges, as means over directions and each element's atoms, are 3.35 for Bi, 2.37 for Mg, 3.42 for V and −1.92 for O.", "The lowest vibration at Γ, at 26i cm⁻¹, is too near zero to tell whether the crystal would distort.", "The remaining notes are on the crystal's structure and ground state.", "Without spin–orbit coupling, a wide gap in r²SCAN of an oxide of Bi is typically within about 10% of the measured edge of absorption."]}, "run_times": {"this_property": ["r²SCAN DFPT Γ-point phonons, permittivity and Born charges with their ground state (20 atoms, 48 k-points, further k-points of its own for the field's response): 43 s on 16 vCPUs (AMD EPYC)."]}}